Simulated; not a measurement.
{"formula": "TlS2O6F2", "space_group": "P-3", "property": "one free layer's structure and bands, and the energy to peel it off the crystal", "method": {"name": "r²SCAN+rVV10, with HSE06 for the gap that is marked so", "program": "dft", "known_error": "Layers with moments or a Hubbard U are all but untested against measurement, and in our tests of r²SCAN+rVV10 on others its exfoliation energies lay within the wide scatter of measurements for three crystals and 35% under the one measurement for a fourth, the gaps of 11 monolayers were on average a fifth narrower than tunnelling spectra give on a substrate (which itself narrows them), and the ionisation energies of three dichalcogenides were within 0.15 eV of the usual values on a substrate, so that with the narrow gaps their affinities came out 0.4 to 0.6 eV too large, while wide-gap BN's ionisation energy was 1.5 eV too small. Those tests were all without HSE06."}, "notes": ["The layer's other figures leave out spin–orbit coupling.", "The free layer keeps the order of spins that it has within the crystal, though the crystal as a whole is antiferromagnetic, and no other was tried.", "The shortest contact between the crystal's layers is O–F.", "The layer was relaxed with about 14 Å of vacuum between its images, keeping its symmetry, and wasn't tested for distortions or unstable vibrations. Its cell is converged to about 0.3% by its stress, with any steps made between relaxations in fixed cells.", "The space group and the ground state are the bulk crystal's, as are the sizes of the errors in the later notes, though their warnings about the method hold for the layer too.", "The remaining notes are on the crystal's structure and ground state.", "r²SCAN+rVV10 can choose the wrong magnetic order, or give one to a crystal that really has none."], "caution": "Some of these results are doubtful; see the notes after them.", "structure": {"free_layer": {"layer_group_in_its_standard_setting": "p-3", "cell": {"a": 5.252, "b": 5.252, "gamma": 120.0}, "columns": ["element", "x", "y", "height_Å", "moment_within_its_sphere_μB"], "atoms": [["Tl", 0.0, 0.0, 0.0, 0.27], ["S", 0.3333, 0.6667, -1.78, 0.0], ["S", 0.6667, 0.3333, 1.78, 0.0], ["O", 0.054, 0.6434, -1.432, 0.06], ["O", 0.3566, 0.4106, -1.432, 0.06], ["O", 0.5894, 0.946, -1.432, 0.06], ["O", 0.4106, 0.054, 1.432, 0.06], ["O", 0.6434, 0.5894, 1.432, 0.06], ["O", 0.946, 0.3566, 1.432, 0.06], ["F", 0.3333, 0.6667, -3.34, 0.01], ["F", 0.6667, 0.3333, 3.34, 0.01]], "relaxed_in": "r²SCAN+rVV10"}, "bulk_crystal": {"cell": {"a": 5.242, "c": 7.159}, "sites": [["Tl", "1a", 0, 0, 0], ["S", "2d", "1/3", "2/3", 0.2485], ["O", "6g", 0.0535, 0.4101, 0.1999], ["F", "2d", "1/3", "2/3", 0.4665]], "relaxed_in": "r²SCAN+rVV10", "starting_structure": "a calculated one from the Alexandria database"}}, "values": {"exfoliation_energy_meV_per_Å2": 10.4, "exfoliation_energy_meV_per_atom": 22, "exfoliation_energy_from_a_better_stacking_meV_per_Å2": 11.6, "layer_band_gap_eV": 0.55, "layer_gap_is_direct": false, "layer_least_direct_gap_within_one_spin_eV": 1.97, "layer_valence_top_at": "a point 0.4 of the way from Γ to M", "layer_conduction_bottom_at": "K", "layer_band_gap_hse06_eV": 1.36, "layer_band_gap_with_spin_orbit_eV": 0.56, "layer_ionisation_energy_eV": 7.01, "layer_electron_affinity_eV": 6.46, "layer_magnetic_order": "ferromagnetic", "layer_net_moment_μB_per_formula_unit": 1.0, "layer_thickness_between_outermost_nuclei_Å": 6.68, "layer_strain_when_freed_percent": 0.2, "layer_spacing_in_the_crystal_Å": 7.16, "shortest_contact_between_layers_Å": 3.03}, "ground_state": {"method": "r²SCAN+rVV10", "program": "dft", "energy_above_hull_meV_per_atom": 52, "magnetic_order": "antiferromagnetic", "kind_of_order_is_decided_in_this_method": false}, "notes_on_the_results": {"notes": ["By an estimate from runs of rigid layers, the crystal would gain 1.2 meV/Å² by sliding its layers to another stacking.", "The edges of the layer's gap belong to opposite spins.", "Where the edges lie is less sure than the gap, since other valleys may come close.", "In HSE06, by the DFT code, at the same positions and without spin–orbit coupling, the layer's gap is 1.36 eV. The crystal's gap in HSE06 is 1.36 eV.", "In the DFT code's r²SCAN+rVV10, the layer's gap is 0.56 eV with spin–orbit coupling and 0.55 eV without. The run with the coupling was started with the spins along the layer's normal.", "The remaining notes are on the crystal's structure and ground state.", "The crystal's relaxation moved far from the starting structure.", "The magnetic order is undecided, since the lowest states are too close to rank with confidence.", "The gap depends on the order: in r²SCAN+rVV10 and on the same k-points, another state, with a net moment of 1.0 μB per formula unit, has a gap that is 0.11 eV narrower.", "Where a spin is spread over several atoms, as here, the gap in r²SCAN+rVV10 was typically about half of HSE06's in our tests.", "By the formula's charges, its Tl has a partly filled s shell, so in the real crystal those ions may split into two valences, and have no moments. In our tests the lowest forms of BaBiO₃, SrBiO₃ and BiO₂ had two Bi sites and no moments."]}, "run_times": {"this_property": ["r²SCAN+rVV10 single point, 5 runs (22 atoms, 108 k-points, spin-polarised): 8 to 55 s each on 16 vCPUs (Intel Xeon), summing to 2.6 min.", "r²SCAN+rVV10 single point, 2 runs (11 atoms, 36 k-points, spin-polarised, cell with vacuum): 18 to 21 s each on 4 vCPUs (Intel Xeon).", "r²SCAN+rVV10 relaxation in a fixed cell, 3 runs (11 atoms, 36 k-points, spin-polarised, cell with vacuum): from 10 s (6 steps) to 12 s (3 steps) on 16 vCPUs (Intel Xeon), summing to 32 s.", "r²SCAN+rVV10 single point with band energies, 5 runs (11 atoms, 36 k-points, spin-polarised, cell with vacuum): from 15 s (bands at 99 k-points) to 24 s (bands at 70 k-points) on 16 vCPUs (Intel Xeon), summing to 90 s.", "HSE06 single point with band energies, 2 runs (spin-polarised): 68 s (22 atoms, 32 k-points, bands at 3 k-points) and 2.0 min (11 atoms, 16 k-points, bands at 6 k-points, cell with vacuum) on 16 vCPUs (Intel Xeon).", "r²SCAN+rVV10+SOC single point with band energies (11 atoms, 36 k-points, bands at 15 k-points, cell with vacuum): 23 s on 16 vCPUs (Intel Xeon).", "Together these used 2.2 vCPU-hours."]}}